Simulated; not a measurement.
{"formula": "CeVO4", "space_group": "I4_1/amd", "property": "a calculation that gave no result", "of": "relaxed structure and ground state", "method": {"name": "r²SCAN", "program": "VASP 6.6.1", "in_general": "The crystal is relaxed with density functional theory in VASP, a plane-wave PAW code, using r²SCAN, a meta-GGA functional, with spin. DFT starts from a learned potential's guess (PET-MAD or PET-OMat) where that lies near the starting structure, and from the starting structure too where the guess goes far. A few collinear magnetic orders are tried wherever a moment survives, and the relaxation keeps the starting symmetry unless such an order lowers it. All this is at 0 K, for perfectly ordered crystals, without zero-point energy, spin–orbit coupling, a Hubbard U or long-range dispersion forces. VASP gives the energies, forces and stresses, and our own optimiser moves the atoms and the cell, with the stress corrected for the finite cutoff."}, "notes": ["Its times may leave out other runs that it had begun."], "structure": {"relaxed_in": null, "starting_structure": "a measured one from the Crystallography Open Database", "before_relaxation": {"space_group": "I4_1/amd", "origin_choice": 2, "cell": {"a": 7.383, "c": 6.485}, "sites": [["Ce", "4a", 0, 0.75, 0.125], ["V", "4b", 0, 0.25, 0.375], ["O", "16h", 0, 0.0717, 0.2066]]}}, "notes_on_the_results": {"notes": ["The electrons settled in another state when the bands were calculated."]}, "run_times": {"this_calculation": ["VASP, r²SCAN single point, 9 runs (light settings): from 3.8 min (12 atoms, 72 k-points) to 65 min (24 atoms, 36 k-points, spin-polarised) on 4 vCPUs (AMD EPYC), summing to 4.2 h.", "VASP, r²SCAN single point, 6 runs (spin-polarised): from 16 min (12 atoms, 256 k-points) to 2.5 h (24 atoms, 64 k-points, light settings) on 16 vCPUs, summing to 6.4 h.", "The learned potential PET-OMat, finite-difference Hessian to precondition DFT's relaxation, 3 runs (12 atoms): 8 to 10 s each on 4 vCPUs, summing to 27 s.", "VASP, r²SCAN relaxation, 4 runs (12 atoms, spin-polarised): from 13 min (5×5×5 k-mesh, 3 steps) to 22 min (256 k-points, 3 steps) on 16 vCPUs, summing to 67 min.", "VASP, r²SCAN single point with band energies, 3 runs (12 atoms, 256 k-points, spin-polarised): from 24 min (bands at 122 k-points) to 35 min (bands at 340 k-points) on 16 vCPUs (AMD EPYC), summing to 90 min.", "Together these used 160 vCPU-hours."]}}